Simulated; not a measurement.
{"formula": "CaReO4Cl·2H2O", "space_group": "Cmcm", "property": "large polarons", "method": {"name": "r²SCAN, by Fröhlich's model and Feynman's solution of it, from the band masses, the Born charges and the vibrations at Γ", "program": "dft", "known_error": "In our tests on six simple semiconductors and halides, the electrons' coupling lay within 20% of the value that follows from measurements in five (listed by Devreese, arXiv:cond-mat/0004497) and was half of it in CuCl (whose measured phonon we took from memory), and holes, edges of d or f bands and compounds of Pb, Bi or Po weren't tested."}, "notes": ["Spin–orbit coupling is left out. Where an edge is made of the levels of Re, other than s levels, it can change that carrier's mass severalfold, and the other values change with the mass.", "Masses are in electron masses, at the polar phonons' energy from each band edge, and α is the Fröhlich coupling. The model leaves out short-range forces, which can trap a carrier whatever its α.", "Here k is in the reciprocal vectors of the cell that is given.", "The remaining notes are on the crystal's structure and ground state.", "The gap in r²SCAN is typically 20 to 30% too narrow, by our tests."], "caution": "Some of these results are doubtful; see the notes after them.", "structure": {"cell": {"a": 7.033, "b": 14.19, "c": 6.653}, "sites": [["Ca", "4c", 0, 0.091, 0.25], ["Re", "4c", 0, 0.742, 0.25], ["O", "8e", 0.2024, 0, 0], ["O", "8f", 0, 0.1853, 0.5424], ["O", "8g", 0.1989, 0.6711, 0.25], ["H", "16h", 0.2101, 0.4556, 0.0658], ["Cl", "4c", 0, 0.3848, 0.25]], "relaxed_in": "r²SCAN", "starting_structure": "a measured one from the Crystallography Open Database"}, "values": {"electron_frohlich_coupling": 5.24, "electron_polaron_binding_meV": 249, "electron_polaron_mass_m_e": 8.3, "hole_frohlich_coupling": 16.5, "hole_polaron_binding_meV": null, "hole_polaron_mass_m_e": null, "mean_longitudinal_polar_phonon_meV": 44}, "ground_state": {"method": "r²SCAN", "program": "dft", "energy_above_hull_meV_per_atom": 0, "magnetic_order": "none"}, "notes_on_the_results": {"notes": ["ε∞ is 2.71 and ε₀ is 6.21, and 1/ε∞ − 1/ε₀, as a mean over directions, is 0.208. The longitudinal polar modes that screen most lie between 23 and 124 meV. One mean stands for them only roughly.", "Electrons, at the zone-boundary point k = (0, 1, 0): the conductivity mass is 1.8, and α uses ⟨√m⟩² = 1.8. Summed over the polar modes, α is 5.24, and with a mean phonon of 44 meV the length √(ħ/2mω) is 7.0 Å. The polaron is bound by 249 meV, and its mass is 8.3.", "Holes, at a point near k = (0.34, 0, 0.34): the conductivity mass is 14, and α uses ⟨√m⟩² = 18. Summed over the polar modes, α is 16.46, and with a mean phonon of 44 meV the length √(ħ/2mω) is 2.2 Å. The polaron is bound by 1390 meV, and its mass is 26000. By direction and band, the masses run from about 8.6 to 34 or more, so one mass stands for them only roughly. The polaron's binding and mass count as no value, since so strongly coupled a carrier may well trap itself and hop, which a large polaron's model doesn't describe.", "The lowest vibration at Γ, at 10i cm⁻¹, is too near zero to tell whether the crystal would distort."]}, "run_times": {"this_property": ["r²SCAN DFPT Γ-point phonons, permittivity and Born charges with their ground state (26 atoms, 36 k-points, further k-points of its own for the field's response): 56 s on 16 vCPUs (Intel Xeon).", "r²SCAN single point with band energies, 2 runs (26 atoms, 36 k-points): 10 s (bands at 56 k-points) and 25 s (bands at 196 k-points) on 16 vCPUs (Intel Xeon).", "Together these used 24 vCPU-minutes."]}}